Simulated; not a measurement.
{"formula": "B0.75Al0.25N", "space_group": "P6_3/mmc", "property": "random alloy", "of": {"alloy": "B1-xAlxN", "x": 0.25}, "method": {"name": "r²SCAN+rVV10 on a special quasirandom cell of 112 atoms, at 0 K and without the entropy of mixing; the gap is HSE06's without spin–orbit coupling, self-consistent on one k-point, plus what a dense mesh adds in the end members, and with degenerate band edges averaged", "program": "The DFT code, and icet 4.0 for the arrangement", "known_error": "In our tests on 150 semiconductors to which it gave 1 to 4 eV, HSE06 missed the measured gap by 0.3 eV on average, and was up to about 1 eV too narrow in ionic ones."}, "notes": ["The distances are means over each shared site's 3 nearest atoms in the structure that is given, and leave out any bond that the cell has formed since.", "Our list of phases has no other structure of this formula, so none was compared."], "caution": "Some of these results are doubtful; see the notes after them.", "values": {"band_gap_eV": 3.92, "band_gap_with_spin_orbit_eV": 3.92, "gap_type": null, "bowing_at_this_x_eV": null, "end_members_gaps_in_this_structure_eV": {"BN": 5.52}, "mixing_energy_meV_per_atom": 213.2, "interaction_parameter_eV_per_shared_site": 2.274, "formation_energy_eV_per_atom": -1.236, "density_g_per_cm3": 2.58, "volume_Å3_per_atom": 9.27, "volume_above_vegards_law_percent": -0.7, "mean_lengths_of_the_given_structures_bonds_Å": {"B–N": 1.47, "Al–N": 1.8}}, "structure": {"cell": {"a": 2.607, "c": 6.303}, "sites": [[{"B": 0.75, "Al": 0.25}, "2c", "1/3", "2/3", 0.25], ["N", "2d", "1/3", "2/3", 0.75]], "relaxed_in": "r²SCAN+rVV10", "starting_structure": "one between the relaxed BN and AlN, both begun in the structure of BN, which is a measured one from the Crystallography Open Database"}, "ground_state": {"method": "r²SCAN+rVV10", "program": "dft", "energy_above_hull_meV_per_atom": 240}, "notes_on_the_results": {"notes": ["The cell didn't keep the structure that is given, since its atoms moved up to 1.1 Å from their sites, so its values are those of a distorted form.", "The valence top has only 6% of its weight at H and the conduction bottom has only 25% of its weight at M, unlike an end member's, so the gap counts as neither direct nor indirect. It may be narrower in a larger cell.", "The bowing has no value, since the end members' structures differ too much. Taken as they stand, the gaps would give 9.57 eV.", "That figure is of the gap from H to M, which is 5.58 eV in BN and 6.12 in AlN.", "In the form that it relaxes to, AlN has a gap of 4.77 eV.", "AlN keeps this space group, but differs much from BN in its atoms' places or its cell's shape, and the mixing energy and Vegard's law are taken from that form.", "Among measured and predicted phases the hull is of BN (P6_3/mmc) and AlN (P6_3mc), and lies 27 meV per atom below those end members.", "The structure is the supercell's average, in BN's symmetry, and the atoms lie up to 1.07 Å from its sites. A learned potential took the relaxation's first steps, and DFT finished it.", "The formation energy is relative to α-rhombohedral B, fcc Al and N₂ molecules."]}, "run_times": {"this_property": ["r²SCAN+rVV10 single point, 6 runs (4 atoms): from 1 s (1,089 k-points) to 5 s (192 k-points, spin-polarised) on 4 vCPUs, summing to 20 s.", "r²SCAN+rVV10 relaxation, 6 runs (4 atoms): from 5 s (180 k-points, 2 steps) to 35 s (147 k-points, 15 steps) on 4 vCPUs, summing to 82 s.", "r²SCAN+rVV10 relaxation (112 atoms, 2×2×2 k-mesh, 12 steps): 5.8 min on 16 vCPUs (AMD EPYC).", "r²SCAN+rVV10 single point with band energies, 7 runs (4 atoms): from 2 s (324 k-points, bands at 38 k-points) to 5 s (324 k-points, bands at 140 k-points) on 4 vCPUs, summing to 18 s.", "r²SCAN+rVV10 single point with band energies (112 atoms, 1 k-point, bands at 3 k-points): 63 s on 16 vCPUs (AMD EPYC).", "The learned potential PET-MAD, first guess at the structure, which DFT may not use (4 atoms): 17 s on 4 vCPUs (AMD EPYC).", "The learned potential PET-MAD, relaxations of the shaken end members, with the choice of their supercell (112 atoms): 71 s on 4 vCPUs (AMD EPYC).", "HSE06 single point with band energies, 4 runs (4 atoms, bands at 5 k-points): from 5 s (180 k-points) to 7 s (28 k-points) on 16 vCPUs (AMD EPYC), summing to 26 s.", "icet and the learned potential PET-MAD, search for a special quasirandom structure, and its relaxation to start DFT from (112 atoms): 3.9 min on 4 vCPUs (AMD EPYC).", "r²SCAN+rVV10+SOC single point with band energies, 2 runs (4 atoms, 28 k-points, bands at 5 k-points): 4 to 7 s each on 4 vCPUs.", "HSE06 single point with unfolded bands (112 atoms, 1 k-point, bands at 2 k-points): 2.9 min on 16 vCPUs (AMD EPYC).", "Together these used 3.2 vCPU-hours.", "Its runs, timed or not, include those on its pure end members."]}}